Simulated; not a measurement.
{"formula": "Sc2CuAu2ZnAl2", "space_group": "P-4m2", "property": "Bader charges", "method": {"name": "r²SCAN, with Bader's analysis of the density", "program": "our DFT code", "known_error": "In our tests on over 100 crystals, our DFT code's and VASP's mean charges of an element differed by 0.01 e in the median, and by about 0.3 e at most, in perchlorates, where our DFT code's match a calculation with all the electrons."}, "notes": ["Sites are numbered by element in the order of the structure's list, and are given only where an element's atoms differ by 0.05 e or more.", "A Bader charge is not an oxidation state: in a salt it's usually smaller, and in an alloy it also counts how the atoms share the space.", "Our own script averages the atoms' charges, and gives any maximum of the density on a bond between two like atoms of a non-metal or metalloid to those atoms.", "Electrons between the atoms, as in an electride, count as an atom's unless the density has a maximum there.", "The values leave out spin–orbit coupling."], "structure": {"cell": {"a": 4.531, "c": 6.414}, "sites": [["Sc", "2g", 0, 0.5, 0.2476], ["Cu", "1a", 0, 0, 0], ["Au", "1b", 0.5, 0.5, 0], ["Au", "1d", 0, 0, 0.5], ["Zn", "1c", 0.5, 0.5, 0.5], ["Al", "2g", 0, 0.5, 0.7579]], "relaxed_in": "r²SCAN", "starting_structure": "a calculated one from the Open Quantum Materials Database"}, "values": {"mean_charges_e": {"Sc": 1.56, "Cu": -0.71, "Au": -2.09, "Zn": -0.56, "Al": 1.16}, "charges_of_unlike_sites_e": {"Au1": -2.14, "Au2": -2.03}, "mean_basin_volumes_Å3": {"Sc": 10.4, "Cu": 17.1, "Au": 27.2, "Zn": 17.7, "Al": 10.8}}, "ground_state": {"method": "r²SCAN", "program": "our DFT code", "energy_above_hull_meV_per_atom": 57, "magnetic_order": "none"}, "run_times": {"this_property": ["Our DFT code, r²SCAN single point with Bader charges (8 atoms, 640 k-points): 33 s on 4 vCPUs (AMD EPYC)."]}}